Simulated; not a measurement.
{"formula": "Y5SnTe4", "space_group": "I4/m", "property": "Bader charges", "method": {"name": "r²SCAN+rVV10, with Bader's analysis of the density", "program": "our DFT code", "known_error": "In our tests on over 100 crystals, our DFT code's and VASP's mean charges of an element differed by 0.01 e in the median, and by about 0.3 e at most, in perchlorates, where our DFT code's match a calculation with all the electrons."}, "notes": ["A Bader charge is not an oxidation state: in a salt it's usually smaller, and in an alloy it also counts how the atoms share the space.", "Our own script averages the atoms' charges, and gives any maximum of the density on a bond between two like atoms of a non-metal or metalloid to those atoms.", "Electrons between the atoms, as in an electride, count as an atom's unless the density has a maximum there.", "The values leave out spin–orbit coupling."], "structure": {"cell": {"a": 9.751, "c": 6.15}, "sites": [["Y", "2a", 0, 0, 0], ["Y", "8h", 0.2098, 0.4009, 0], ["Sn", "2b", 0, 0, 0.5], ["Te", "8h", 0.0967, 0.697, 0]], "relaxed_in": "r²SCAN+rVV10", "starting_structure": "a calculated one from the Alexandria database"}, "values": {"mean_charges_e": {"Y": 1.66, "Sn": -2.08, "Te": -1.55}, "mean_basin_volumes_Å3": {"Y": 17.3, "Sn": 42.4, "Te": 40.9}}, "ground_state": {"method": "r²SCAN+rVV10", "program": "our DFT code", "energy_above_hull_meV_per_atom": 4, "magnetic_order": "none"}, "run_times": {"this_property": ["Our DFT code, r²SCAN+rVV10 single point with Bader charges (10 atoms, 320 k-points): 13 s on 16 vCPUs (AMD EPYC)."]}}